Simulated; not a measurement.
{"formula": "ScTi2Sn", "space_group": "Cmcm", "property": "orbital make-up of the electronic states", "method": {"name": "r²SCAN, with Löwdin's projections of the states", "program": "our DFT code", "known_error": "In our tests on 61 crystals, our DFT code and VASP agreed within 0.05 eV on a centre and 1 point on a share nine times in ten, but another choice of orbitals often changes a share by 10 to 60% of itself, and typically moves a centre by 0.1 eV, or by 0.3 for an early metal's d and 0.7 for a metal's p."}, "notes": ["Our DFT code projects the states on free atoms' orbitals, made orthogonal by Löwdin's method, and our own script averages over energy, so counts and shares are approximate.", "A shell's centre is the mean energy of the middle 80% of its filled states, over all its element's atoms, and its marks are the means around their 10% and 90% points. Its count includes its share of the bonds, so a formally empty shell has one too.", "Energies are from the Fermi level, and states are counted down to −17 eV. A shell may have gaps between its marks, so its centre is a mean and needn't be a level. Weight in a distant band can pull a mark far out, and the centre too.", "Densities of states are of both spins, and are converged to about 5%, except beside narrow peaks and in dips. Those at the Fermi level are averaged over about 0.1 eV, so beside a steep edge they take in its tail.", "The rest of the states lies in shells that aren't named, such as most elements' outer s, or in no orbital, as between the atoms. Most metals' empty p shells aren't projected on, so their neighbours' counts and shares take in part of that weight.", "The d shell of Sc is wide enough to take in part of the neighbours' states, so its weight in the filled states and at the Fermi level can be too high.", "These states are calculated without spin–orbit coupling, which would split Sn 5p."], "structure": {"cell": {"a": 4.087, "b": 19.675, "c": 4.085}, "sites": [["Sc", "4c", 0, 0.188, 0.25], ["Ti", "4c", 0, 0.5492, 0.25], ["Ti", "4c", 0, 0.9494, 0.25], ["Sn", "4c", 0, 0.3409, 0.25]], "relaxed_in": "r²SCAN", "starting_structure": "a calculated one from the Alexandria database"}, "values": {"filled_shells": {"Sc 3d": {"electrons_per_atom": 1.8, "centre_eV": -1.62, "lower_mark_eV": -5.0, "upper_mark_eV": -0.3}, "Ti 3d": {"electrons_per_atom": 2.9, "centre_eV": -1.3, "lower_mark_eV": -2.7, "upper_mark_eV": -0.5}, "Sn 5s": {"electrons_per_atom": 1.4, "centre_eV": -7.82, "lower_mark_eV": -8.7, "upper_mark_eV": -5.2}, "Sn 5p": {"electrons_per_atom": 3.5, "centre_eV": -2.41, "lower_mark_eV": -4.1, "upper_mark_eV": -1.0}}, "states_at_the_fermi_level_per_eV_per_atom": 0.63, "mean_states_per_eV_per_atom_in_ranges_from_the_fermi_level": {"−1.5 to 0 eV": 1.05, "−0.3 to 0 eV": 0.43, "0 to 0.3 eV": 1.01, "0 to 1.5 eV": 1.29}, "shares_at_the_fermi_level_percent": {"Sc 3d": 48, "Ti 3d": 41, "Sn 5p": 3, "the rest": 8}, "states_at_the_fermi_level_per_eV_per_atom_of_its_element": {"Sc 3d": 1.21, "Ti 3d": 0.52, "Sn 5s": 0.004, "Sn 5p": 0.085}}, "ground_state": {"method": "r²SCAN", "program": "our DFT code", "energy_above_hull_meV_per_atom": 0, "magnetic_order": "none"}, "notes_on_the_results": {"notes": ["Within 1.5 eV of the Fermi level the density of states, per eV and atom and averaged over about 0.1 eV, is highest (2.22) at +1.25 eV. Within 1.5 eV of the Fermi level it is lowest (0.41) at −0.15 eV."]}, "run_times": {"this_property": ["Our DFT code, r²SCAN single point with density of states (8 atoms, 9×9×9 k-mesh, 16×16×16 k-mesh for the density of states): 34 s on 16 vCPUs (AMD EPYC)."]}}